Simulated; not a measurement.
{"formula": "SrAg5", "space_group": "P6/mmm", "property": "surface energy and work function", "of": {"face": "(1 0 -1 1)", "termination": "half a plane of Ag, with Ag at 0.56 Å and SrAg2 at 1.68 Å beneath it as cut"}, "method": {"name": "r²SCAN on a slab", "program": "dft", "known_error": "In our r²SCAN tests, work functions were 0.2 eV too low on average and up to 0.7 (37 faces of 16 crystals), and five elements' mean surface energies within 21% of measurement; compounds' are untested."}, "notes": ["The surface stress is rough: in our test on one face of a metal, it went from 0.8 to 1.9 N/m with the mesh and the thickness.", "The cut leaves half of one plane on each side, and a face that ends in a whole plane can have very different values.", "The cut breaks 26.0 Ag–Ag (2.83 to 3.29 Å) and 20.8 Sr–Ag (3.29 to 3.67 Å) bonds per nm², for the two new faces together.", "The slab is bare and stoichiometric. A learned potential (PET-OMat) chose its cut and starting positions, from which r²SCAN relaxed it. A reconstruction may have been missed, and no other thickness was tried."], "structure": {"cell": {"a": 5.705, "c": 4.603}, "sites": [["Sr", "1a", 0, 0, 0], ["Ag", "2c", "1/3", "2/3", 0], ["Ag", "3g", 0.5, 0, 0.5]], "relaxed_in": "r²SCAN", "starting_structure": "a measured one from the Crystallography Open Database", "slab": {"atoms": 60, "thickness_A": 16.8, "surface_cell": {"a": 7.33, "b": 10.9, "gamma": 74.6}}}, "values": {"surface_energy_J_per_m2": 0.89, "work_function_eV": 3.83, "tensile_surface_stress_averaged_over_directions_N_per_m": 0.6, "outer_atoms_move_out_from_slab_middle_A": {"Ag": -0.19}}, "ground_state": {"method": "r²SCAN", "program": "dft", "energy_above_hull_meV_per_atom": 0, "magnetic_order": "none"}, "notes_on_the_results": {"notes": ["Another cut of this face gives 0.89 J/m², as the mean of its two sides.", "Another cut of this face gives 0.88 J/m², as the mean of its two sides."]}, "run_times": {"this_property": ["The learned potential PET-OMat, first guess at the structure, which DFT may not use (6 atoms): 15 s on 4 vCPUs (AMD EPYC).", "The learned potential PET-OMat, screening and relaxations of candidate slabs, 3 runs (at most 112 atoms): from 33 s (1 face) to 2.9 min (12 faces) on 16 vCPUs, summing to 4.2 min.", "r²SCAN relaxation in a fixed cell, 6 runs (cell with vacuum): from 16 s (18 atoms, 49 k-points, 3 steps) to 3.3 min (60 atoms, 20 k-points, 4 steps) on 16 vCPUs (AMD EPYC), summing to 9.2 min.", "r²SCAN single point, 7 runs: from 30 s (18 atoms, 120 k-points, cell with vacuum) to 4.4 min (60 atoms, 40 k-points, cell with vacuum) on 16 vCPUs (AMD EPYC), summing to 14 min.", "r²SCAN single point, 4 runs: from 16 s (6 atoms, 1,500 k-points) to 59 s (6 atoms, 1,680 k-points) on 4 vCPUs (AMD EPYC), summing to 2.6 min.", "Together these used 7.5 vCPU-hours.", "These runs were for 6 cuts of its faces together."]}}